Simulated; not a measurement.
{"formula": "PdSbSe4", "space_group": "C2/m", "property": "optical response and colour of a metal", "method": {"name": "r²SCAN+rVV10", "program": "dft", "known_error": "In our tests on 21 metals, its reflectance near 633 nm missed the measured one by 4 percentage points in the median, but by 19 to 28 in copper, TiN and AuAl₂, and in an earlier test by 38 in VN."}, "notes": ["The spectrum is that of independent particles, without local fields or spin–orbit coupling. The free electrons' damping isn't calculated, but taken as 0.1 eV. The transitions between bands are smeared by 0.1 eV, and their lifetimes, which would smooth peaks and dips, are left out.", "A reflectance is a flat surface's at normal incidence, and the colour is that of its mirror reflection in daylight. They and ε are means over polarisations. The film is free-standing and has that mean ε, and the sunlight is AM1.5G. The sphere is far smaller than the wavelength, and a value for a range is a mean over photon energy.", "Local fields would change ε most for light polarised perpendicular to its layers.", "The lowest plasmon is taken as the first energy at which ε₁ rises through zero with an ε₂ under 2, or under 5 if that zero is sharp. The strongest peak of energy loss can lie far higher. Over 8 eV ε₁ often grazes zero, so the plasmon can be many eV wide, and another zero could have counted. Its energy hasn't been tested against measurement."], "structure": {"cell": {"a": 11.895, "b": 3.764, "c": 6.441, "beta": 100.46}, "sites": [["Pd", "2a", 0, 0, 0], ["Sb", "2d", 0, 0.5, 0.5], ["Se", "4i", 0.1333, 0, 0.3523], ["Se", "4i", 0.3761, 0, 0.1004]], "relaxed_in": "r²SCAN+rVV10", "starting_structure": "a calculated one from the Alexandria database"}, "values": {"unscreened_plasma_energy_of_free_electrons_eV": 2.61, "least_unscreened_plasma_energy_over_polarisations_eV": 2.29, "polarisation_of_plasmon_and_onset": "in the direction in which the crystal conducts best", "lowest_plasmon_eV": 19.06, "interband_onset_eV": null, "reflectance_percent": {"450 nm": 45, "550 nm": 48, "633 nm": 46, "650 nm": 45}, "permittivity_at_633_nm": {"ε1": 12, "ε2": 16}, "interband_ε2": {"0.5 eV": 17, "0.75 eV": 17, "1 eV": 12, "1.25 eV": 16, "1.5 eV": 12, "2 eV": 17, "3 eV": 13, "5 eV": 8.5}, "colour_CIELAB": {"L*": 75, "a*": -4, "b*": 2, "C*": 5}, "sunlight_absorbed_by_an_opaque_piece_percent": 55, "daylight_through_a_10_nm_film_percent": 24, "width_of_hyperbolic_range_eV": 0.0, "absorption_of_a_small_sphere_in_water_um2_per_um3": {"400 to 700 nm": 13, "700 to 1350 nm": 4.8}, "mean_interband_ε2_from_800_to_2500_nm": 15}, "ground_state": {"method": "r²SCAN+rVV10", "program": "dft", "energy_above_hull_meV_per_atom": 48, "magnetic_order": "none"}, "notes_on_the_results": {"notes": ["The free electrons' plasma energy is 2.61 eV (2.8 along b, 2.7 at 15° from a and 2.3 at 26° from c). The plasmon is given for light polarised in the direction in which the crystal conducts best. That polarisation's ε₁ first rises through zero at 0.51 eV, but with an ε₂ of 26 that is too damped to count as a plasmon. The lowest zero that is sharp, or has little loss, is the plasmon at 19.06 eV.", "Up to 8 eV, the mean ε₂ of the transitions between bands has local peaks of 17 at 1.3 eV and 19 at 2.4 eV. For light polarised in the direction in which the crystal conducts best, the ε₂ of the transitions between bands is already over 1 at 0.3 eV, the lowest energy that is looked at, so no onset is given. A clear window, in which it stays under 1 just above the plasmon, is looked for only where the plasmon lies under 5 eV.", "At 633 nm, depending on the polarisation, the reflectance runs from 42 to 48%, a contrast of 6 points.", "The absorption of a small sphere of it in water has no strong, clear peak between 0.5 and 5 eV, but rises to 58 μm² per μm³ by 5 eV. The sphere's plasmon needs ε₁ near −3.5 and a small ε₂.", "From 3.07 eV to 5.53 eV, ε₁ is negative for one polarisation and positive for another, and that is the widest of several such stretches. But to count as hyperbolic it has to be larger in size than ε₂ in both, and no such range is 0.05 eV wide. Within that stretch it comes nearest at 4.40 eV, where ε is −3.3 + 14i along c and 1.9 + 8.6i perpendicular to the bc plane."]}, "run_times": {"this_property": ["r²SCAN+rVV10 single point with independent-particle optics (6 atoms, 432 k-points, 95 bands, k·p interpolation between the k-points): 89 s on 4 vCPUs (AMD EPYC)."]}}